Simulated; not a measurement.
{"formula": "Ta2Au", "space_group": "P4_2/mnm", "property": "Bader charges", "method": {"name": "r²SCAN, with Bader's analysis of the density", "program": "our DFT code", "known_error": "In our tests on over 100 crystals, our DFT code's and VASP's mean charges of an element differed by 0.01 e in the median, and by about 0.3 e at most, in perchlorates, where our DFT code's match a calculation with all the electrons."}, "notes": ["Sites are numbered by element in the order of the structure's list, and are given only where an element's atoms differ by 0.05 e or more.", "A Bader charge is not an oxidation state: in a salt it's usually smaller, and in an alloy it also counts how the atoms share the space.", "Our own script averages the atoms' charges, and gives any maximum of the density on a bond between two like atoms of a non-metal or metalloid to those atoms.", "Electrons between the atoms, as in an electride, count as an atom's unless the density has a maximum there.", "The values leave out spin–orbit coupling.", "The remaining notes are on the crystal's structure and ground state.", "A real form can lie above another if it is made at high pressure or temperature. DFT can also misrank two forms, as r²SCAN puts rutile above anatase, and hcp Co above bcc."], "structure": {"cell": {"a": 10.057, "c": 5.2}, "sites": [["Ta", "4f", 0.3957, 0.3957, 0], ["Ta", "8i", 0.1288, 0.4647, 0], ["Ta", "8j", 0.1828, 0.1828, 0.2499], ["Au", "2a", 0, 0, 0], ["Au", "8i", 0.0639, 0.7326, 0]], "relaxed_in": "r²SCAN", "starting_structure": "a calculated one from the Materials Project"}, "values": {"mean_charges_e": {"Ta": 0.74, "Au": -1.47}, "charges_of_unlike_sites_e": {"Ta1": 0.73, "Ta2": 0.77, "Ta3": 0.7, "Au1": -1.19, "Au2": -1.54}, "mean_basin_volumes_Å3": {"Ta": 16.0, "Au": 20.7}}, "ground_state": {"method": "r²SCAN", "program": "our DFT code", "energy_above_hull_meV_per_atom": 71, "magnetic_order": "none"}, "notes_on_the_results": {"notes": ["The remaining notes are on the crystal's structure and ground state.", "Another structure of this formula, one from OQMD in space group Fmmm, lies 38 meV per atom below the crystal."]}, "run_times": {"this_property": ["Our DFT code, r²SCAN single point with Bader charges (30 atoms, 180 k-points): 49 s on 16 vCPUs (AMD EPYC)."]}}